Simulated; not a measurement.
{"formula": "Rh5Ga2As", "space_group": "Pbam", "property": "surface energy and work function", "of": {"face": "(2 0 1)", "termination": "RhGa, with Rh at 0.25 Å beneath it as cut"}, "method": {"name": "r²SCAN on a slab", "program": "dft", "known_error": "In our r²SCAN tests, work functions were 0.2 eV too low on average and up to 0.7 (37 faces of 16 crystals), and five elements' mean surface energies within 21% of measurement; compounds' are untested."}, "notes": ["The surface stress is rough: in our test on one face of a metal, it went from 0.8 to 1.9 N/m with the mesh and the thickness.", "The slab is bare and stoichiometric. A learned potential (PET-OMat) chose its cut and starting positions, from which r²SCAN relaxed it. A reconstruction may have been missed, and no other thickness was tried."], "values": {"surface_energy_J_per_m2": 1.66, "work_function_eV": 4.77, "tensile_surface_stress_averaged_over_directions_N_per_m": 3.1, "outer_atoms_move_out_from_slab_middle_A": {"Ga": 0.03, "Rh": -0.16}}, "structure": {"cell": {"a": 5.455, "b": 10.184, "c": 4.015}, "sites": [["Rh", "2a", 0, 0, 0], ["Rh", "4g", 0.1374, 0.2761, 0], ["Rh", "4h", 0.1673, 0.6033, 0.5], ["Ga", "4h", 0.1122, 0.8501, 0.5], ["As", "2c", 0, 0.5, 0]], "relaxed_in": "r²SCAN", "starting_structure": "a calculated one from the Materials Project", "slab": {"atoms": 80, "thickness_A": 11.3, "surface_cell": {"a": 9.71, "b": 10.18, "gamma": 90.0}}}, "ground_state": {"method": "r²SCAN", "program": "dft", "energy_above_hull_meV_per_atom": 12, "magnetic_order": "none"}, "notes_on_the_results": {"notes": ["The cut breaks 22.3 Rh–Rh (2.78 to 3.02 Å), 20.2 Rh–Ga (2.47 to 3.07 Å) and 8.1 Rh–As (2.44 to 2.73 Å) bonds per nm², for the two new faces together."]}, "run_times": {"this_property": ["The learned potential PET-OMat, first guess at the structure, which DFT may not use (16 atoms): 9 s on 4 vCPUs (AMD EPYC).", "The learned potential PET-OMat, screening and relaxations of candidate slabs, 3 runs (at most 112 atoms): from 45 s (1 face) to 3.1 min (14 faces) on 16 vCPUs (AMD EPYC), summing to 4.6 min.", "r²SCAN relaxation in a fixed cell, 4 runs (cell with vacuum): from 58 s (32 atoms, 63 k-points, 5 steps) to 3.7 min (80 atoms, 16 k-points, 6 steps) on 16 vCPUs (Intel Xeon), summing to 8.7 min.", "r²SCAN single point, 8 runs: from 35 s (16 atoms, 1,008 k-points) to 4.6 min (80 atoms, 36 k-points, cell with vacuum) on 16 vCPUs, summing to 14 min.", "Together these used 7.3 vCPU-hours.", "These runs were for 4 cuts of its faces together."]}}